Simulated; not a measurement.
{"series": "Guests making the same hops into vacancies of amorphous Fe₄₀Ni₄₀B₂₀: hop 3, between sites of Ni", "what_changes": "the guest", "about": "These values are gathered from the members' own records, and the series may have further members that aren't given here. A pair of members is compared in the methods that have both. The methods disagree on it if two put it in opposite orders, each by more than any stated margin, and it's otherwise too close to tell if one is within that margin. Signs are counted likewise. A percentage is null where the mean size is within the margin. Agreement between methods doesn't show that they're right.", "quantities": [{"quantity": "the energy of putting the guest on that site, against both elements, in eV", "methods_and_checks": ["Plane-wave PAW DFT, on paths that a learned potential proposed, in cells of 100 to 120 atoms that learned potentials quenched. The other methods are single points on them, and PBEsol's and RPBE's are scaled to their own volumes. This missed its check. In 16 cases in Pd–Cu–Si and Fe–Ni–B glasses, changes between guests in the main method's mean activation over the host's own atom were set against those in measured activation energies of diffusion (as tabulated by Faupel et al., Rev. Mod. Phys., 2003). They were off by a mean of 0.92 eV, or 105% of their measured size, and 20 of the 45 over 0.3 eV had the right sign. No barrier, binding, substitution energy or vacancy's energy was checked by itself. Sites differ, and one guest's barriers in one host scatter by a median 60% of their mean."], "members": [{"member": "Be"}, {"member": "Si"}, {"member": "P"}, {"member": "Ti"}, {"member": "Fe"}, {"member": "Cu"}, {"member": "Au"}]}, {"quantity": "the guest's binding to the vacancy, positive where they attract, in eV", "methods_and_checks": ["Plane-wave PAW DFT, on paths that a learned potential proposed, in cells of 100 to 120 atoms that learned potentials quenched. The other methods are single points on them, and PBEsol's and RPBE's are scaled to their own volumes. This missed its check. In 16 cases in Pd–Cu–Si and Fe–Ni–B glasses, changes between guests in the main method's mean activation over the host's own atom were set against those in measured activation energies of diffusion (as tabulated by Faupel et al., Rev. Mod. Phys., 2003). They were off by a mean of 0.92 eV, or 105% of their measured size, and 20 of the 45 over 0.3 eV had the right sign. No barrier, binding, substitution energy or vacancy's energy was checked by itself. Sites differ, and one guest's barriers in one host scatter by a median 60% of their mean."], "members": [{"member": "Be"}, {"member": "Si"}, {"member": "P"}, {"member": "Ti"}, {"member": "Fe"}, {"member": "Cu"}, {"member": "Au"}]}, {"quantity": "the hop's barrier, in eV", "methods_and_checks": ["Plane-wave PAW DFT, on paths that a learned potential proposed, in cells of 100 to 120 atoms that learned potentials quenched. The other methods are single points on them, and PBEsol's and RPBE's are scaled to their own volumes. This missed its check. In 16 cases in Pd–Cu–Si and Fe–Ni–B glasses, changes between guests in the main method's mean activation over the host's own atom were set against those in measured activation energies of diffusion (as tabulated by Faupel et al., Rev. Mod. Phys., 2003). They were off by a mean of 0.92 eV, or 105% of their measured size, and 20 of the 45 over 0.3 eV had the right sign. No barrier, binding, substitution energy or vacancy's energy was checked by itself. Sites differ, and one guest's barriers in one host scatter by a median 60% of their mean."], "members": [{"member": "Be"}, {"member": "Si"}, {"member": "P"}, {"member": "Ti"}, {"member": "Fe"}, {"member": "Ni"}, {"member": "Cu"}, {"member": "Au"}]}, {"quantity": "the energy of forming the vacancy beside the guest and making the hop, over that for the host's own atom, in eV", "methods_and_checks": ["Plane-wave PAW DFT, on paths that a learned potential proposed, in cells of 100 to 120 atoms that learned potentials quenched. The other methods are single points on them, and PBEsol's and RPBE's are scaled to their own volumes. This missed its check. In 16 cases in Pd–Cu–Si and Fe–Ni–B glasses, changes between guests in the main method's mean activation over the host's own atom were set against those in measured activation energies of diffusion (as tabulated by Faupel et al., Rev. Mod. Phys., 2003). They were off by a mean of 0.92 eV, or 105% of their measured size, and 20 of the 45 over 0.3 eV had the right sign. No barrier, binding, substitution energy or vacancy's energy was checked by itself. Sites differ, and one guest's barriers in one host scatter by a median 60% of their mean."], "members": [{"member": "Be"}, {"member": "Si"}, {"member": "P"}, {"member": "Ti"}, {"member": "Fe"}, {"member": "Cu"}, {"member": "Au"}]}]}